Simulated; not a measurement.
{"formula": "KNaPb2Br6", "space_group": "R3", "property": "refractive index and optical absorption", "method": {"name": "r²SCAN+rVV10 by independent particles, moved to HSE06's gap, without excitons, local fields, phonons or spin–orbit coupling", "program": "dft", "known_error": "In our tests on 54 crystals with direct gaps over 1.2 eV, it missed the refractive index measured below the gap by 3% on average, while Abbe numbers were about a quarter too high, and absorption near the edge was often only half the measured."}, "notes": ["The onsets share the error of HSE06's gap. In our tests on 56 compounds of Tl, Pb or Bi, HSE06 without spin–orbit coupling missed the measured gap by 0.5 eV on average, and was usually too wide.", "If this is a halide perovskite, its gap with the coupling is far too narrow: in our tests by 0.5 eV with germanium, and in static cubic cells by 1.1 to 2.1 with tin and 1.5 with lead.", "Coordinates of k are in the reciprocal axes of the conventional cell.", "The remaining notes are on the crystal's structure and ground state.", "Without spin–orbit coupling, the gap in r²SCAN+rVV10 of a halide of Tl or Pb is typically about 10% too narrow.", "With spin–orbit coupling a gap in r²SCAN+rVV10 is usually too narrow, so it needn't be nearer the real one than the gap without."], "caution": "Some of these results are doubtful; see the notes after them.", "values": {"refractive_index_at_long_wavelengths": 2.0, "electronic_permittivity": 4.0, "refractive_index_at_589_nm": 2.1, "refractive_index_at_589_nm_by_polarisation": {"across c": 2.1, "along c": 2.09}, "birefringence_at_long_wavelengths": 0.01, "birefringence_at_589_nm": 0.01, "abbe_number": 13, "onset_of_direct_absorption_at_1_per_μm_eV": 3.54, "onset_above_band_gap_eV": 0.05, "onset_of_direct_absorption_at_10_per_μm_eV": 3.91, "direct_absorption_at_589_nm_per_μm": 0, "efficiency_of_an_ideal_solar_cell_0.5_μm_thick_by_direct_absorption_percent": 1.0}, "structure": {"cell": {"a": 7.727, "c": 20.344}, "sites": [["K", "3a", 0, 0, 0], ["Na", "3a", 0, 0, 0.4893], ["Pb", "3a", 0, 0, 0.2902], ["Pb", "3a", 0, 0, 0.7974], ["Br", "9b", -0.0048, 0.3108, 0.8886], ["Br", "9b", 0.0274, 0.6336, 0.057]], "relaxed_in": "r²SCAN+rVV10", "starting_structure": "a calculated one from the Alexandria database"}, "ground_state": {"method": "r²SCAN+rVV10", "program": "dft", "energy_above_hull_meV_per_atom": 51, "magnetic_order": "none"}, "notes_on_the_results": {"notes": ["Every transition is moved up by 0.36 eV, which makes the least direct gap 3.54 eV, as in HSE06. The band gap in HSE06 is 3.50 eV, and without phonons nothing is absorbed between the two.", "The transition across r²SCAN+rVV10's least direct gap, at a point near k = (0, 0, 0.13), is allowed: its Kane energy 2|p|²/m is 1.85 eV, as a mean over polarisations (2.8 across c and 0.00 along c). Another strong transition lies only 0.08 eV higher, and isn't counted.", "The polarisations' onsets lie close together: their spread, from where one reaches 1 per μm to where all do, is 0.06 eV.", "Up to 11 eV, the mean ε₂, smoothed by 0.1 eV, has peaks of 4.8 at 4.5 eV, 6.9 at 5.3 eV and 3.7 at 9.1 eV.", "Spin–orbit coupling, which is left out, narrows the least direct gap by 1.09 eV, and may move the onsets by as much. The Abbe number would be lower, with the edge so near to blue light. A solar cell's efficiency could be far from this one."]}, "run_times": {"this_property": ["HSE06 single point with band energies (10 atoms, 16 k-points, bands at 2 k-points): 39 s on 16 vCPUs (Intel Xeon).", "r²SCAN+rVV10 single point with independent-particle optics (10 atoms, 4×4×4 k-mesh, 104 bands, k·p interpolation between the k-points): 67 s on 4 vCPUs (Intel Xeon).", "r²SCAN+rVV10 single point with independent-particle optics (10 atoms, 4×4×4 k-mesh, 1 k-point for the optics, 25 empty bands): 74 s on 4 vCPUs (Intel Xeon).", "Together these used 20 vCPU-minutes."]}}